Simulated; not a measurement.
{"title": "an adsorbed AlF₂ taking F from the terrace, and leaving as AlF₃, on NiAl(110) with 9 F on the cell's terrace", "sort": "a metal adatom's uptake of a ligand, and its desorption", "process": "chemical etching, by neutral molecules or atoms in a vacuum, with no ions, light or solvent", "equation": "*AlF₂ + *F → AlF₃(g)", "notation": "A star marks an atom or group that is bound to the metal, and (g) one molecule in the gas. The adatom is written with every ligand that touches it, whether or not that also touches the terrace.", "surface": "NiAl(110), with one Al adatom as *AlF₂, and 9 further F on the terrace in each cell (9.7 per nm²). A learned potential relaxed 240 arrangements, and DFT 3 of the lowest that have just those ligands on the adatom, a further F near it and a whole terrace. The lowest that kept those ligands and the terrace in DFT is used, and another form may be lower.", "series": [{"series": "A metal's adatom takes a ligand from the terrace and desorbs (the element that it takes: F; the atoms of that element that it already has: 2; its other ligands, which are O atoms: 0; the atoms of that element on the cell's terrace: 9)", "what_changes": "the metal and its face", "here": "Al on NiAl(110)"}, {"series": "A metal's adatom takes a ligand from the terrace and desorbs (the metal and its face: Al on NiAl(110); the element that it takes: F; its other ligands, which are O atoms: 0; the atoms of that element on the cell's terrace: 9)", "what_changes": "the atoms of that element that it already has", "here": 2}, {"series": "A metal's adatom takes a ligand from the terrace and desorbs (the metal and its face: Al on NiAl(110); the element that it takes: F; the atoms of that element that it already has: 2; its other ligands, which are O atoms: 0)", "what_changes": "the atoms of that element on the cell's terrace", "here": 9}], "method": {"slab": "The slab was cut from the bulk crystal, with 4 atomic layers. The lowest 2 are held at the bulk's places. For this record DFT relaxed all but the 32 held atoms of the slab's 76 (Al₃₃Ni₃₂F₁₁), in a periodic cell of 11.43 by 9.90 Å at 125° (0.92 nm²) that is 22.5 Å high.", "dft": "Plane-wave PAW DFT, with a cutoff of 570 eV (around which the plane waves fade out), a 3×3 mesh of k-points centred on Γ, Gaussian smearing of 0.2 eV and a dipole correction. Each gas is one molecule in a box, at the same cutoff. Structures were converged on r²SCAN+rVV10's own forces, to 0.03 eV/Å unless a doubt says otherwise, by our optimiser, in which a learned potential only chooses the next point. Each energy is then a single point with a search for lower electronic states, magnetic ones included. The values in rev-vdW-DF2 and RPBE are such single points on r²SCAN+rVV10's structures, and not those methods' own minima or saddles. RPBE has no dispersion term, so can put a state that dispersion binds, as it does a large adsorbed molecule, far too high.", "search": "Paths were searched with the potential PET-MAD (PET-MAD-S 1.6, learned from r²SCAN without spin), with D3(BJ) added. From 8 choices of reacting atoms it relaxed 383 poses with the bonds half made, tried to climb from 23 of them to saddles, and drove the bonds from 40 other starts, and found 44 paths, repeats included. The choices were of these sorts: with F pulled along the terrace; with F pulled off the terrace. 5 of the lowest paths were then tried in DFT. The record gives the lowest, preferring those without side reactions. Each saddle has a negative curvature in DFT, and was followed down on both sides. A lower path, or another reaction altogether, may exist. Beside those counts, a second search from 60 new starts, with another learned potential, offered DFT two further paths.", "zero_point_terms": "They are harmonic, from the vibrations of 9 atoms at and around the reacting bonds, with all the others held.", "warnings": "The optimiser's points go through the program's interface for dynamics, which can warn of a trajectory's energy whenever the search jumps to an unrelated structure. A real change of electronic state at a given structure shows against its single point, and is then listed as a doubt."}, "known_errors": ["This sort of step hasn't been checked against measurements. In a related check of 14 measured bonds of H, O, Cl and I atoms to metals, r²SCAN+rVV10 overbound by a mean 12% (28% in the four with a halogen), where RPBE erred by 5%.", "In 25 such steps whose site and path were searched again, from other seeds and harder, the barrier moved by a mean 0.09 eV (16%). It fell by 0.1 to 0.2 eV in four, and rose by 0.1 to 0.5 eV in six. ", "Energies are electronic ones, extrapolated to no smearing, with no zero-point, thermal or entropy terms and no spin–orbit coupling. They hold for this slab and coverage, and the slab's size wasn't varied for this case.", "The adatom stands for one that a step edge, an ion or earlier etching has supplied, and the cost of making it isn't included. Real metals often etch through a thicker reacted layer, or as dimers and trimers, which weren't calculated."], "doubts": ["Some of these results are doubtful; see the notes after them."], "reacting_bonds": {"mechanism_searched": "The adatom binds one more F, which may also stay bound to the terrace. The path ends at the adsorbed AlF₃, if that has a minimum, and the desorption is then given only as an energy.", "bonds_to_form": ["Al65–F71"], "bonds_free_to_break_or_stay": ["Al63–F71", "Ni52–F71"]}, "outcome": "One saddle was found on the path. The step's largest rise is from the path's end to the products apart. Another ligand's bond also changes on the way, so the path isn't that of this uptake alone. At the path's end the new ligand is on 1 terrace atom.", "values": [{"quantity": "barrier, with further reactions", "definition": "The energy of the saddle less that of the path's start. It isn't that of the equation as written, since other bonds have changed too (in the path's start, Al65–F68 formed).", "eV": {"r²SCAN+rVV10": 0.12, "rev-vdW-DF2": 0.1, "RPBE": 0.09}, "agreement": "The slab's 2 methods with dispersion span 0.02 eV, or 17% of r²SCAN+rVV10's value.", "zero_point_term_to_add_eV": {"r²SCAN+rVV10": -0.01}}, {"quantity": "reverse barrier, with further reactions", "definition": "The energy of the saddle less that of the path's end. It isn't that of the equation as written, since other bonds have changed too (in the path's end, Al65–F68 formed).", "eV": {"r²SCAN+rVV10": 0.3, "rev-vdW-DF2": 0.28, "RPBE": 0.24}, "agreement": "The slab's 2 methods with dispersion span 0.02 eV, or 7% of r²SCAN+rVV10's value.", "zero_point_term_to_add_eV": {"r²SCAN+rVV10": -0.02}}, {"quantity": "largest rise, with further reactions", "definition": "Each method's own largest rise from one state to a later one, between the reactants and the products, among the states that it calculated. In r²SCAN+rVV10 it's from the path's end to the products apart. It isn't that of the equation as written, since other bonds have changed too (in the path's end, Al65–F68 formed).", "eV": {"r²SCAN+rVV10": 2.35, "rev-vdW-DF2": 1.88, "RPBE": 0.99}, "agreement": "The slab's 2 methods with dispersion span 0.47 eV, or 20% of r²SCAN+rVV10's value.", "zero_point_term_to_add_eV": {"r²SCAN+rVV10": -0.04}}, {"quantity": "reaction energy", "definition": "The energy of the products apart less that of the surface before the step. It's negative where the step releases energy. The surface after is the lowest of 6 relaxed forms.", "eV": {"r²SCAN+rVV10": 1.28, "rev-vdW-DF2": 0.6, "RPBE": -0.41}, "agreement": "The slab's 2 methods with dispersion agree on the sign, and span 0.68 eV, or 53% of r²SCAN+rVV10's value. RPBE, without dispersion, has the opposite sign to r²SCAN+rVV10.", "zero_point_term_to_add_eV": {"r²SCAN+rVV10": -0.03}}, {"quantity": "reaction energy before anything leaves, with further reactions", "definition": "The energy of the path's end less that of the surface before the step. The path's end may not be the adsorbed product's lowest form. It isn't that of the equation as written, since other bonds have changed too (in the path's end, Al65–F68 formed).", "eV": {"r²SCAN+rVV10": -1.07, "rev-vdW-DF2": -1.27, "RPBE": -1.41}, "agreement": "The slab's 2 methods with dispersion agree on the sign, and span 0.20 eV, or 19% of r²SCAN+rVV10's value. RPBE, without dispersion, has the same sign as r²SCAN+rVV10.", "zero_point_term_to_add_eV": {"r²SCAN+rVV10": 0.01}}, {"quantity": "desorption energy of what leaves, with further reactions", "definition": "The energy of the products apart less that of the path's end. It includes the surface's relaxation afterwards, and no barrier to it was searched for. The path's end may not be the adsorbed product's lowest form. It isn't that of the equation as written, since other bonds have changed too (in the path's end, Al65–F68 formed).", "eV": {"r²SCAN+rVV10": 2.35, "rev-vdW-DF2": 1.88, "RPBE": 0.99}, "agreement": "The slab's 2 methods with dispersion agree on the sign, and span 0.47 eV, or 20% of r²SCAN+rVV10's value. RPBE, without dispersion, has the same sign as r²SCAN+rVV10.", "zero_point_term_to_add_eV": {"r²SCAN+rVV10": -0.04}}, {"quantity": "reaction energy to the lowest adsorbed product found", "definition": "The energy of the lowest adsorbed product of a separate search, to which no path was calculated, less that of the surface before the step. In it the adatom is on 1 terrace atom, and has F at 1.64 Å (clear of the terrace), F at 1.79 Å (on 1 terrace atom) and F at 1.79 Å (on 1 terrace atom).", "eV": {"r²SCAN+rVV10": -0.99, "rev-vdW-DF2": -1.02, "RPBE": -1.08}, "agreement": "The slab's 2 methods with dispersion agree on the sign, and span 0.03 eV, or 3% of r²SCAN+rVV10's value. RPBE, without dispersion, has the same sign as r²SCAN+rVV10."}, {"quantity": "desorption energy from the lowest adsorbed product found", "definition": "The energy of the products apart less that of this adsorbed product. No barrier to it was searched for.", "eV": {"r²SCAN+rVV10": 2.27, "rev-vdW-DF2": 1.63, "RPBE": 0.67}, "agreement": "The slab's 2 methods with dispersion agree on the sign, and span 0.64 eV, or 28% of r²SCAN+rVV10's value. RPBE, without dispersion, has the same sign as r²SCAN+rVV10."}], "notes": ["In the surface after the step the other adsorbed F atoms are in the lowest arrangement that was relaxed for this record, so the energies to the gas include their rearranging.", "No rate is given, since the barrier or the vibrations that were calculated don't support one."], "states": {"about": "All of these are r²SCAN+rVV10's, unless a key names another method. An atom's number is its place in the cell, and a bonded neighbour is any atom within about 1.3 times the sum of the covalent radii, which at a saddle can be a mere contact. Energies count from the surface before the step, with any arriving gas far away. An imaginary wavenumber is from DFT's curvature along a direction that the optimiser's model gave, so its size is a lower limit. Where a molecule has no bound empty level, its LUMO is a state of its box. A d band's centre is taken from 10 eV below the Fermi level to 5 eV above. The dipole is the whole cell's, and is positive where its positive end is on top.", "in_order": [{"state": "the surface before the step", "is": "a minimum", "energy_eV": 0.0, "lengths_Å": {"Al65–F71": 3.92, "Al63–F71": 1.74, "Ni52–F71": 2.18}, "bonded_neighbours_Å": {"Ni52": "F71 2.18, Al44 2.29, Al42 2.37, Al60 2.45, Al57 2.45, Al63 2.59, Al58 2.67, Ni37 2.61, Ni36 2.67, Ni54 2.72", "Al63": "F71 1.74, F75 1.90, Ni50 2.53, Ni34 2.54, Ni49 2.55, Ni52 2.59, Ni55 2.61, Ni36 2.62, Al61 2.83, Al47 2.97, Al57 2.99, Al42 3.04", "Al65": "F66 1.63, F67 1.77, Ni51 2.27, Ni49 2.89, Al64 2.75, Al57 2.95", "F71": "Al63 1.74, Ni52 2.18"}, "bader_charges_e": {"Ni52": -1.35, "Al63": 2.15, "Al65": 2.22, "F71": -0.86}, "work_function_eV": 5.88, "d_band_centres_from_the_fermi_level_eV": {"Ni52": -1.73}, "dipole_e_Å": -0.44}, {"state": "the path's start", "is": "a minimum", "energy_eV": -0.89, "lengths_Å": {"Al65–F71": 3.36, "Al63–F71": 1.76, "Ni52–F71": 2.12}, "bonded_neighbours_Å": {"Ni52": "F71 2.12, Al44 2.28, Al42 2.39, Al57 2.51, Al60 2.55, Al58 2.66, Al63 2.68, Ni37 2.63, Ni36 2.65, Ni54 2.68", "Al63": "F71 1.76, F75 1.91, Ni49 2.44, Ni55 2.51, Ni50 2.62, Ni34 2.63, Ni52 2.68, Ni36 2.79, Al61 2.81, Al57 3.05, Al42 3.16", "Al65": "F66 1.64, F67 1.78, F68 1.80, Ni49 2.36, Al62 2.75, Al64 2.82, Al57 3.05", "F71": "Al63 1.76, Ni52 2.12"}, "bader_charges_e": {"Ni52": -1.24, "Al63": 2.13, "Al65": 2.43, "F71": -0.87}, "work_function_eV": 5.66, "dipole_e_Å": -0.32, "other_bonds_since_the_reactants": "Al57–F69, Al62–Al65 and Al65–F68 formed, and Ni39–Al62, Ni49–F68, Ni51–Al65 and Ni56–Al62 parted"}, {"state": "the saddle", "is": "a saddle", "energy_eV": -0.77, "lengths_Å": {"Al65–F71": 2.84, "Al63–F71": 1.71, "Ni52–F71": 2.71}, "angles_deg": {"Al63–F71–Al65": 94, "Ni52–F71–Al65": 116}, "imaginary_wavenumber_per_cm": 71, "bonded_neighbours_Å": {"Ni52": "F73 2.19, Al44 2.30, Al42 2.36, Al57 2.44, Al63 2.63, Al58 2.69, Al60 2.73, Ni36 2.54, Ni37 2.78", "Al63": "F71 1.71, F75 1.93, Ni55 2.47, Ni49 2.50, Ni50 2.57, Ni52 2.63, Ni34 2.79, Ni36 2.92, Al61 2.84, Al57 3.06", "Al65": "F66 1.64, F67 1.79, F68 1.81, Ni49 2.38, Al62 2.76, Al64 2.85, Al57 3.03", "F71": "Al63 1.71"}, "bader_charges_e": {"Ni52": -1.18, "Al63": 2.14, "Al65": 2.43, "F71": -0.89}, "work_function_eV": 5.77, "dipole_e_Å": -0.37, "other_bonds_since_the_reactants": "Ni49–Ni55, Ni52–F73, Al57–F69, Al62–Al65 and Al65–F68 formed, and Ni39–Al62, Ni49–F68, Ni51–Al65, Ni54–Al62 and Ni56–Al62 parted"}, {"state": "the path's end", "is": "a minimum", "energy_eV": -1.07, "lengths_Å": {"Al65–F71": 1.87, "Al63–F71": 1.82, "Ni52–F71": 3.36}, "bonded_neighbours_Å": {"Ni52": "F73 2.15, Al42 2.35, Al44 2.38, Al57 2.43, Al63 2.52, Al58 2.71, Al60 2.77, Ni36 2.55", "Al63": "F71 1.82, F75 1.93, Ni49 2.46, Ni55 2.49, Ni52 2.52, Ni50 2.62, Ni34 2.88, Al61 2.88, Al65 3.00, Al57 3.00", "Al65": "F66 1.65, F68 1.82, F71 1.87, F67 1.88, Ni49 2.47, Al62 2.81, Al63 3.00, Al64 3.08, Al57 3.09", "F71": "Al63 1.82, Al65 1.87"}, "bader_charges_e": {"Ni52": -1.34, "Al63": 2.11, "Al65": 2.51, "F71": -0.93}, "work_function_eV": 5.69, "dipole_e_Å": -0.33, "other_bonds_since_the_reactants": "Ni49–Ni55, Ni52–F73, Al57–F69, Al62–Al65, Al63–Al65, Al64–F70 and Al65–F68 formed, and Ni39–Al62, Ni49–F68, Ni51–Al65 and Ni56–Al62 parted"}, {"state": "the surface after the step", "is": "a minimum", "bonded_neighbours_Å": {"Ni52": "Al44 2.30, Al42 2.32, Al57 2.47, Al58 2.50, Al60 2.53, Al63 2.63, Ni36 2.62, Ni37 2.64, Ni50 2.68, Ni54 2.76", "Al63": "F76 1.89, F69 1.96, Ni49 2.49, Ni55 2.51, Ni50 2.52, Ni36 2.60, Ni52 2.63, Ni34 2.64, Al57 2.84, Al61 2.88, Al47 3.00"}, "bader_charges_e": {"Ni52": -1.51, "Al63": 2.04}, "work_function_eV": 5.3, "dipole_e_Å": -0.14}, {"state": "the leaving gas", "is": "a molecule of AlF₃", "lengths_Å": {"Al65–F71": 1.63}, "bonded_neighbours_Å": {"Al65": "F66 1.63, F71 1.63, F67 1.63", "F71": "Al65 1.63"}, "bader_charges_e": {"Al65": 2.6, "F71": -0.87}, "homo_lumo_gap_eV": {"r²SCAN+rVV10": 8.18}}]}, "structures": {"about": "Positions in Å of the reacting groups and the atoms that hold them, with the vacuum along +z. The minima and saddles are r²SCAN+rVV10's. The slab is periodic in its plane, so two bonded atoms may be printed a cell apart.", "the path's start": "Ni49 2.73 4.11 11.96; Ni52 3.00 8.04 11.83; Al57 4.36 5.95 12.11; Al62 1.21 2.60 13.32; Al63 1.32 6.05 12.45; Al64 4.25 2.15 12.13; Al65 3.47 3.91 14.19; F66 4.19 4.85 15.32; F67 4.26 2.33 14.00; F68 1.94 3.23 14.86; F71 2.31 7.00 13.54", "the saddle": "Ni49 2.76 4.08 11.95; Ni52 2.92 7.93 11.83; Al57 4.34 5.97 12.15; Al62 1.20 2.64 13.36; Al63 1.32 6.01 12.62; Al64 4.26 2.09 12.15; Al65 3.50 3.92 14.20; F66 4.36 4.73 15.34; F67 4.18 2.27 14.00; F68 1.95 3.28 14.88; F71 2.24 6.45 14.00", "the path's end": "Ni49 2.75 4.08 11.93; Ni52 2.80 7.87 11.87; Al57 4.32 6.00 12.12; Al62 1.08 2.59 13.38; Al63 1.37 5.97 12.69; Al64 4.34 2.17 12.40; Al65 3.15 4.22 14.36; F66 4.24 4.79 15.45; F67 3.95 2.54 14.13; F68 1.70 3.27 14.92; F71 2.06 5.74 14.36"}, "notes_on_the_results": {"doubts": ["By the path's start, Al65–F68 formed too. The equation doesn't show that, and the energies include it."]}, "run_times": ["search for an adatom's site with the learned potential PET-MAD and D3(BJ), 2 runs (76 atoms): 794 to 815 s each on 16 vCPUs (AMD EPYC).", "r²SCAN+rVV10 relaxation, with the learned potential PET-MAD choosing the steps, 13 runs (72 to 76 atoms): 114 to 556 s each on 16 vCPUs (AMD EPYC, Intel Xeon).", "r²SCAN+rVV10 single point, with a search for lower electronic states, 16 runs (72 to 76 atoms): 349 to 1,456 s each on 16 vCPUs (AMD EPYC, Intel Xeon).", "r²SCAN+rVV10 relaxations of a molecule in the DFT code, from several shapes and spins (4 atoms): 71 s on 8 vCPUs (AMD EPYC).", "starts for a second search with the learned potential PET-MAD and D3(BJ), 2 runs (76 atoms): 187 to 361 s each on 8 vCPUs (AMD EPYC, Intel Xeon).", "searches for saddles and their ends with a learned potential, and not DFT, 2 runs (76 atoms): 22 to 80 s each on one shared H100.", "single points on a second search's paths with the learned potential PET-MAD and D3(BJ), 2 runs (76 atoms): 96 to 105 s each on 4 vCPUs (AMD EPYC).", "search for the step's paths with the learned potential PET-MAD and D3(BJ), 2 runs (76 atoms): 1,095 to 1,608 s each on 16 vCPUs (AMD EPYC).", "r²SCAN+rVV10 search for saddles and their ends in the DFT code, with the learned potential PET-MAD choosing the steps (76 atoms): 1,822 s on 16 vCPUs (AMD EPYC).", "relaxations with the learned potential PET-MAD and D3(BJ) (72 atoms): 574 s on 8 vCPUs (AMD EPYC).", "r²SCAN+rVV10 relaxation of a molecule in the DFT code, with the learned potential PET-MAD choosing the steps, 2 runs (4 atoms): 28 to 36 s each on 8 vCPUs (AMD EPYC).", "r²SCAN+rVV10 single point of a molecule in the DFT code, with a search for lower electronic states, 2 runs (4 atoms): 24 to 31 s each on 8 vCPUs (AMD EPYC).", "rev-vdW-DF2 single point of a molecule in the DFT code, with a search for lower electronic states (4 atoms): 47 s on 8 vCPUs (Intel Xeon).", "RPBE single point of a molecule in the DFT code, with a search for lower electronic states (4 atoms): 30 s on 8 vCPUs (Intel Xeon).", "rev-vdW-DF2 single point, with a search for lower electronic states, 2 runs (76 atoms): 207 to 231 s each on 16 vCPUs (AMD EPYC).", "RPBE single point, with a search for lower electronic states, 2 runs (76 atoms): 146 to 191 s each on 16 vCPUs (AMD EPYC).", "rev-vdW-DF2 single points on 4 structures in the DFT code, with a search for lower electronic states (76 atoms): 1,121 s on 16 vCPUs (Intel Xeon).", "RPBE single points on 4 structures in the DFT code, with a search for lower electronic states (76 atoms): 1,665 s on 16 vCPUs (Intel Xeon).", "r²SCAN+rVV10 force constants by finite differences in the DFT code, 5 runs (72 to 76 atoms): 775 to 1,764 s each on 16 vCPUs (AMD EPYC, Intel Xeon).", "r²SCAN+rVV10 force constants by finite differences in the DFT code (4 atoms): 62 s on 8 vCPUs (AMD EPYC)."]}